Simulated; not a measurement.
{"property": "core-level binding energies and their shifts (XPS)", "surface": "hydroxylated α-Al₂O₃(0001), with 15.3 bridging OH per nm²", "species": "Ga(NMe2)3 (tris(dimethylamido)gallium), adsorbed whole. Its Ga is bonded to 1 O of the surface. It accepts 3 hydrogen bonds.", "structure_from": "r²SCAN+rVV10 in our DFT code relaxed it, after a search with a learned potential. It's the lowest structure found in which the adsorbate stays whole, and its reactions, which may lead lower, weren't searched for. In that functional it lies at -1.61 eV from the clean slab and the free adsorbate.", "series": ["Core levels after adsorption of compounds of Ga on hydroxylated α-Al₂O₃(0001), with 15.3 bridging OH per nm², changing the ligands", "Core levels after adsorption of the compounds M(NMe2)3 on hydroxylated α-Al₂O₃(0001), with 15.3 bridging OH per nm², changing the central atom M", "Core levels after adsorption of Ga(NMe2)3 on hydroxylated crystalline oxides, changing the oxide", "Core levels after adsorption of Ga(NMe2)3 on the metals, nitrides and oxides that meet in selective deposition, changing the surface"], "slab": "The slab was cut from the bulk crystal, with 4 Al–O₃–Al layers, of which the lowest is held. Each outer Al was replaced by three H. Its back is bare and relaxed. Here its cell has 49 Al, 84 O, 39 H, Ga, 6 C and 3 N in all, on 1.37 nm², which makes 0.73 of the added species per nm².", "definition": "A binding energy is the energy that takes one electron out of that atom's core shell, with the other electrons relaxed and the nuclei held, as in the main line of an X-ray photoelectron spectrum (XPS). It counts from the clean face's vacuum level, with the substrate's own lines held where they are on the clean face, as spectra are aligned in practice. A measured spectrum counts from the sample's Fermi level, and so lies several eV lower, so it's the distances between the lines here, the substrate's included, that compare with one. A shift is this line less the other, so that a positive one is a higher binding energy. Its initial-state part is the change in the depth of the shell's Kohn–Sham level without a hole, and its final-state part is the rest, which is negative where the hole is better screened. Satellites, multiplets and vibrations are left out.", "method": "Plane-wave PAW DFT in VASP 6.6.1, in r²SCAN, HSE06 and PBEsol, all on that one structure, with a cutoff of 450 eV, real-space projectors, Gaussian smearing of 0.05 eV, the Γ point, and the Coulomb kernel cut off across the vacuum. The PAW files are Al_GW, O, H, Ga_d, C and N_GW. Each energy is the difference of two self-consistent total energies, with and without the hole (ΔSCF). The hole is spherical and has no spin, and the rest of the core is frozen. The runs have no spin. The electron leaves the slab. Our own classical correction turns the thin slab, with a hole in every cell, into a thick solid with one hole. It treats the hole as a charge in a layered dielectric (after Komsa and Pasquarello, Phys. Rev. Lett. 110, 095505, 2013), whose permittivity is the slab's own answer to a field in r²SCAN. With a hole the bands' fillings are held, with few or no empty bands, so VASP's warnings of too few bands and of their order are expected. The energy is minimised until a step gains under 3 meV, or for at most 16 steps (twice, if those still gain over 30), in PBEsol from the ground state's orbitals, and then in each other functional from the last one's. That aims at the state which grows out of the ground state, though where the hole pulls an empty level down, electrons can drift into it. Charges are Bader's, from critic2, and count the hole's own. They're only a rough guide to a shift, since a hole makes its atom's basin swell, and the border between two atoms of one element moves easily. So a species' gain of Bader electrons overstates what the hole draws from the slab, most of all where its atom is bonded to the surface. A bond here is a distance within about 0.4 Å of the sum of two covalent radii.", "scale": "The calculation gives only differences, so each functional is made to match one measured line of each element, which no shift depends on: Ga 2p3/2 at 1116.4 eV from the Fermi level in gallium (as given by the X-Ray Data Booklet), with HSE06 made to match r²SCAN on GaMe3 gas instead; N 1s at 405.52 eV in NH3 gas (as given by Jana and Herbert, 2023); C 1s at 290.84 eV in CH4 gas (as given by Wang and Chong, 2025); O 1s at 539.9 eV in H2O gas (as given by Ozaki et al., 2016); Al 2p3/2 at 72.7 eV from the Fermi level in aluminium (as given by Preobrajenski et al., 2021), with HSE06 made to match r²SCAN on AlCl3 gas instead. ", "known_errors": "Our lab check was on OH, water and small molecules on oxides, half of them on TiO₂. r²SCAN missed 14 measured shifts between two lines of one element in one sample by 0.30 eV on average, or 11% of their mean size (HSE06 by 0.31 eV and PBEsol by 0.29 eV), and by 1.1 at most, and had the right sign in 14 of the 14 of 0.2 eV or more. It missed 4 distances between lines of unlike elements by 0.34 eV on average, or 0.16% (HSE06 by 0.26 eV and PBEsol by 0.53 eV), and by 0.5 at most. That met our own marks. It had no case like this one, with such a species on this sort of substrate, so these values' errors may be larger. The scale of Ga and Al is set in a metallic crystal, and carries over to other materials less well. On such scales r²SCAN's binding energies of gases were off from measurements by -0.1 to +0.1 eV for Sn, -1.2 to -0.3 eV for Ti, -1.1 to -0.3 eV for Cr, +0.3 to +0.4 eV for Fe and +0.2 to +0.9 eV for Co (at most 0.3%), and no other element was tested. A distance between such a line and another element's has that error too, and shifts between like compounds should be surer. On the molecules by which we chose the PAW files, r²SCAN's shifts differed on average from those of all-electron PySCF, whose whole core relaxes, by 0.04 eV for Ga (2%; 4 molecules; 0.29 eV in the final-state part alone), 0.04 eV for N (1%; 8 molecules; 0.02 eV in the final-state part alone), 0.05 eV for C (1%; 10 molecules; 0.03 eV in the final-state part alone), 0.03 eV for O (2%; 8 molecules; 0.05 eV in the final-state part alone) and 0.15 eV for Al (6%; 6 molecules; 0.09 eV in the final-state part alone). In tests on a few insulators and semiconductors, a line moved by 0.03 eV on average and 0.16 at most with the holes twice as far apart, at the same coverage (21 holes, in PBEsol); by 0.03 eV on average and 0.10 at most with a thicker slab (9 holes, in PBEsol); by 0.01 eV on average and 0.08 at most with a finer k-mesh (15 holes, in PBEsol); by 0.03 eV on average and 0.13 at most with a cutoff of 600 eV and exact projectors (9 holes, in r²SCAN). Between our thin slabs of one compound, the distance of the substrate's own lines from each other varies by up to about 0.4 eV (0.7 in SrTiO₃). No shift of a surface species from a free molecule was checked against measurements, and such a one also has the error of the face's vacuum level. The lines are for this coverage, and include the field of the species in the other cells. In three PBEsol tests outside metals, a quarter of the coverage moved a line by 0.14 to 0.37 eV, or 14 to 27% of the species' change to the vacuum level. A line also depends on its structure: bonds 0.02 Å shorter moved one molecule's Hf 4f by 0.22 eV.", "substrate": {"about": "Its own lines are of a hole on one atom near the clean slab's middle, which is only 4 Å under its outermost atoms, moved by their initial-state shifts to the mean of that element's atoms there.", "binding_energy_eV": {"Al 2p3/2": {"r²SCAN": 77.52, "HSE06": 77.42, "PBEsol": 77.28}, "O 1s": {"r²SCAN": 534.24, "HSE06": 534.16, "PBEsol": 534.34}}, "standard_deviation_of_those_atoms'_levels_in_r²SCAN_eV": {"Al": 0.13, "O": 0.04}, "electronic_permittivity_in_the_slab's_middle_in_r²SCAN": 3.2, "change_of_the_vacuum_level_from_the_clean_face's_in_r²SCAN_eV": 0.29}, "lines": [{"line": "Ga 2p3/2", "atom": "Ga1", "which_is": "Ga in Ga(NMe2)3, bonded to 3 N, and to O of the surface", "atoms_like_it_with_itself": 1, "bond_lengths_ang": {"N": [1.9, 1.91, 1.92], "surface O": [2.04]}, "height_over_the_clean_face's_outermost_heavy_atom_ang": 2.2, "binding_energy_eV": {"r²SCAN": 1121.57, "HSE06": 1121.62, "PBEsol": 1121.41}, "shifts": [{"from": "free Ga(NMe2)3's Ga bonded to 3 N", "eV": {"r²SCAN": -1.05, "HSE06": -1.08, "PBEsol": -1.07}, "initial-state_part_in_r²SCAN_eV": -0.43, "final-state_part_in_r²SCAN_eV": -0.62}], "in_r²SCAN": {"bader_charge_without_and_with_the_hole_e": [1.71, 2.04], "species'_gain_of_bader_electrons_with_the_hole": 0.18, "correction_for_the_hole's_images_already_included_eV": 2.52}}, {"line": "N 1s", "atom": "N2", "which_is": "N in Ga(NMe2)3, bonded to 2 C and Ga", "atoms_like_it_with_itself": 3, "bond_lengths_ang": {"C": [1.45, 1.46], "Ga": [1.91]}, "hydrogen_bonds": ["accepted from O, 1.66 Å from the H"], "height_over_the_clean_face's_outermost_heavy_atom_ang": 2.5, "binding_energy_eV": {"r²SCAN": 402.29, "HSE06": 402.31, "PBEsol": 402.47}, "shifts": [{"from": "free Ga(NMe2)3's N bonded to 2 C and Ga", "eV": {"r²SCAN": -1.25, "HSE06": -1.26, "PBEsol": -1.24}, "initial-state_part_in_r²SCAN_eV": -0.47, "final-state_part_in_r²SCAN_eV": -0.78}], "in_r²SCAN": {"bader_charge_without_and_with_the_hole_e": [-1.27, -1.19], "species'_gain_of_bader_electrons_with_the_hole": 0.15, "range_of_the_like_atoms'_initial-state_shifts_from_this_one_eV": [-0.16, 0.21], "correction_for_the_hole's_images_already_included_eV": 2.54}}, {"line": "C 1s", "atom": "C3", "which_is": "C in Ga(NMe2)3, bonded to 3 H and N", "atoms_like_it_with_itself": 6, "bond_lengths_ang": {"H": [1.09, 1.1, 1.1], "N": [1.46]}, "height_over_the_clean_face's_outermost_heavy_atom_ang": 3.0, "binding_energy_eV": {"r²SCAN": 289.78, "HSE06": 289.79, "PBEsol": 289.76}, "shifts": [{"from": "free Ga(NMe2)3's C bonded to 3 H and N", "eV": {"r²SCAN": -1.26, "HSE06": -1.27, "PBEsol": -1.27}, "initial-state_part_in_r²SCAN_eV": -0.42, "final-state_part_in_r²SCAN_eV": -0.84}], "in_r²SCAN": {"bader_charge_without_and_with_the_hole_e": [0.39, -0.77], "species'_gain_of_bader_electrons_with_the_hole": 0.1, "range_of_the_like_atoms'_initial-state_shifts_from_this_one_eV": [-0.34, 0.21], "correction_for_the_hole's_images_already_included_eV": 2.59}}, {"line": "O 1s", "atom": "O4", "which_is": "surface O bonded to H and 2 Al, and to Ga of the species", "atoms_like_it_with_itself": 1, "bond_lengths_ang": {"H": [0.99], "Al": [1.91, 2.11], "species Ga": [2.04]}, "hydrogen_bonds": ["donated to O, 1.78 Å from the H"], "height_over_the_clean_face's_outermost_heavy_atom_ang": 0.1, "binding_energy_eV": {"r²SCAN": 536.17, "HSE06": 536.1, "PBEsol": 536.13}, "shifts": [{"from": "the substrate's own line", "eV": {"r²SCAN": 1.93, "HSE06": 1.95, "PBEsol": 1.79}, "initial-state_part_in_r²SCAN_eV": 1.74, "final-state_part_in_r²SCAN_eV": 0.19}], "in_r²SCAN": {"bader_charge_without_and_with_the_hole_e": [-1.45, -0.91], "correction_for_the_hole's_images_already_included_eV": 2.32}}], "agreement_of_the_functionals": {"shifts_whose_sign_they_agree_on": 4, "shifts_whose_sign_they_disagree_on": 0, "their_mean_span": "0.05 eV, or 4% of the shifts' mean size"}, "clean_face's_top_atoms'_binding_energies_in_r²SCAN_eV": ["O bonded to H and 2 Al, 0.0 Å deep: 535.89", "O bonded to 4 Al, 2.2 Å deep: 534.48"], "structure": {"about": "In Å, with z along the outward normal. The atoms with lines are numbered, and the rest of the species and the slab's nearest atoms follow.", "cell_ang": [[12.576, 0.0, 0.0], [-6.288, 10.891, 0.0], [0.0, 0.0, 22.0]], "atoms": ["Ga1 0.00 0.00 0.00", "N2 0.69 1.75 0.30", "C3 -0.24 2.70 0.89", "O4 -0.16 -0.02 -2.03", "C 2.04 2.00 0.78", "H 0.14 3.72 0.75", "H -1.21 2.63 0.40", "H -0.40 2.55 1.97", "H 2.77 1.47 0.17", "H 2.20 1.72 1.84", "H 2.26 3.07 0.71", "C -2.83 0.64 0.57", "N -1.77 -0.35 0.61", "C -1.88 -1.05 1.88", "H -2.83 1.30 1.45", "H -3.81 0.14 0.55", "H -2.75 1.25 -0.33", "H -2.84 -1.59 1.93", "H -1.08 -1.77 2.03", "H -1.87 -0.35 2.74", "C 0.63 -2.80 0.74", "N 1.15 -1.52 0.29", "C 2.48 -1.31 0.83", "H -0.36 -2.99 0.31", "H 0.56 -2.88 1.83", "H 1.31 -3.60 0.42", "H 2.97 -0.47 0.34", "H 3.10 -2.21 0.65", "H 2.49 -1.14 1.92", "H 0.30 -0.86 -2.25", "H 0.78 2.20 -1.29", "H 1.52 -2.03 -1.25", "Al -1.71 0.42 -3.07", "H 0.89 -4.44 -1.31", "H -2.48 -0.89 -1.27", "Al 1.03 1.02 -3.42", "O -2.06 1.97 -2.19", "H -4.53 1.81 -1.31", "H -0.42 -2.33 -2.08", "H 3.10 1.07 -2.14", "H 4.45 -1.36 -1.31", "H 3.57 3.27 -1.31", "O 2.37 0.42 -2.18", "H -0.90 4.89 -1.31", "O -1.26 -2.79 -2.12", "H -1.30 2.58 -2.21", "O 0.72 2.44 -2.27", "O 1.53 -2.14 -2.25", "O -2.81 -0.70 -2.16", "O -4.65 1.53 -2.22", "O -0.58 1.37 -4.32", "H -3.33 3.72 -1.34", "O -1.40 -1.02 -4.29"]}, "run_times": ["the ground state of a slab in VASP, in PBEsol and then r²SCAN and then HSE06, with its answer to a field (182 atoms): 2,124 s on 16 vCPUs (Intel Xeon).", "a core hole of a slab in VASP, in PBEsol and then r²SCAN and then HSE06, 4 runs (182 atoms): 952 to 1,106 s each on 16 vCPUs (AMD EPYC, Intel Xeon)."]}